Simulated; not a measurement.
{"formula": "Sr2AuZn4Ge3", "space_group": "P-4m2", "property": "Bader charges", "method": {"name": "r²SCAN, with Bader's analysis of the density", "program": "our DFT code", "known_error": "In our tests on over 100 crystals, our DFT code's and VASP's mean charges of an element differed by 0.01 e in the median, and by about 0.3 e at most, in perchlorates, where our DFT code's match a calculation with all the electrons."}, "notes": ["Sites are numbered by element in the order of the structure's list, and are given only where an element's atoms differ by 0.05 e or more.", "A Bader charge is not an oxidation state: in a salt it's usually smaller, and in an alloy it also counts how the atoms share the space.", "Our own script averages the atoms' charges, and gives any maximum of the density on a bond between two like atoms of a non-metal or metalloid to those atoms.", "Electrons between the atoms, as in an electride, count as an atom's unless the density has a maximum there.", "The values leave out spin–orbit coupling."], "structure": {"cell": {"a": 4.331, "c": 10.772}, "sites": [["Sr", "2g", 0, 0.5, 0.2512], ["Au", "1a", 0, 0, 0], ["Zn", "1c", 0.5, 0.5, 0.5], ["Zn", "1d", 0, 0, 0.5], ["Zn", "2g", 0, 0.5, 0.8657], ["Ge", "1b", 0.5, 0.5, 0], ["Ge", "2g", 0, 0.5, 0.6336]], "relaxed_in": "r²SCAN", "starting_structure": "a calculated one from the Alexandria database"}, "values": {"mean_charges_e": {"Sr": 1.39, "Au": -0.92, "Zn": 0.12, "Ge": -0.78}, "charges_of_unlike_sites_e": {"Zn1": 0.15, "Zn2": 0.15, "Zn3": 0.09, "Ge1": -0.42, "Ge2": -0.97}, "mean_basin_volumes_Å3": {"Sr": 18.8, "Au": 25.6, "Zn": 16.4, "Ge": 24.4}}, "ground_state": {"method": "r²SCAN", "program": "our DFT code", "energy_above_hull_meV_per_atom": 24, "magnetic_order": "none"}, "run_times": {"this_property": ["Our DFT code, r²SCAN single point with Bader charges (10 atoms, 432 k-points): 34 s on 4 vCPUs (AMD EPYC)."]}}